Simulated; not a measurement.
{"formula": "SrMnO(BO3)", "space_group": "Pnma", "property": "orbital make-up of the electronic states", "method": {"name": "r²SCAN+U (U = 1.7 eV on Mn), with Löwdin's projections of the states", "program": "our DFT code", "known_error": "In our tests on eleven compounds of Cr to Ni, VASP's U, which acts on other orbitals than our DFT code's, gave the d states 1 to 9 points more of the valence edge, in one made the lowest empty state another band's, and moved the d states' centre up by up to 0.4 eV and the anion's p down by up to 0.6 in the five where those were compared, while another choice of orbitals often changes a share by 10 to 60% of itself."}, "notes": ["Our DFT code projects the states on free atoms' orbitals, made orthogonal by Löwdin's method, and our own script averages over energy, so counts and shares are approximate.", "A shell's centre is the mean energy of the middle 80% of its filled states, over all its element's atoms, and its marks are the means around their 10% and 90% points. Its count includes its share of the bonds, so a formally empty shell has one too.", "What a shell has below the lowest energy that is counted, as in the 2s bands of N, O and F, is left out, so its count can be short.", "Energies are from the valence-band top, and states are counted down to −12 eV. A shell may have gaps between its marks, so its centre is a mean and needn't be a level. Weight in a distant band can pull a mark far out, and the centre too.", "The U lowers the filled states of the shell that it acts on and raises the empty ones, so these figures depend on its size.", "The shares of the highest filled and the lowest empty state are means over any states that are degenerate with them. Those within 0.3 eV can differ, since a flatter band nearby can outweigh that state.", "The rest of the states lies in shells that aren't named, such as most elements' outer s, or in no orbital, as between the atoms. Most metals' empty p shells aren't projected on, so their neighbours' counts and shares take in part of that weight.", "The empty d shell of Sr is projected on for the shares, and not for the counts.", "The d shell of Sr is wide enough to take in part of the neighbours' states, so its weight in the filled states can be too high.", "The remaining notes are on the crystal's structure and ground state.", "In our tests on oxides, the gap in r²SCAN with a U missed measured ones by 0.5 eV on average, and was about as often too wide as too narrow.", "r²SCAN+U can choose the wrong magnetic order, or give one to a crystal that really has none."], "caution": "The crystal's structure or ground state is in some doubt; see the notes after the results.", "structure": {"cell": {"a": 6.152, "b": 5.986, "c": 8.987}, "sites": [["Sr", "4c", 0.0143, 0.25, 0.3521], ["Mn", "4a", 0, 0, 0], ["B", "4c", 0.1936, 0.25, 0.7427], ["O", "4c", 0.1259, 0.25, 0.0889], ["O", "4c", 0.2323, 0.25, 0.5915], ["O", "8d", 0.1725, 0.0478, 0.8168]], "relaxed_in": "r²SCAN+U (U = 1.7 eV on Mn)", "starting_structure": "a calculated one from the Open Quantum Materials Database"}, "values": {"filled_shells": {"Mn 3d": {"electrons_per_atom": 4.9, "centre_eV": -3.59, "lower_mark_eV": -5.8, "upper_mark_eV": -1.1}, "B 2p": {"electrons_per_atom": 1.0, "centre_eV": -5.31, "lower_mark_eV": -6.4, "upper_mark_eV": -3.3}, "O 2p": {"electrons_per_atom": 5.1, "centre_eV": -3.51, "lower_mark_eV": -6.4, "upper_mark_eV": -1.4}}, "shares_within_0.3_eV_of_the_valence_band_top_percent": {"O 2p": 63, "Mn 3d": 32, "Sr 4d": 1, "the rest": 3}, "shares_within_0.3_eV_of_the_conduction_band_bottom_percent": {"Mn 3d": 53, "O 2p": 35, "Sr 4d": 2, "B 2p": 1, "the rest": 9}, "shares_of_the_highest_filled_state_percent": {"O 2p": 66, "Mn 3d": 31, "Sr 4d": 1, "the rest": 3}, "shares_of_the_lowest_empty_state_percent": {"Mn 3d": 53, "O 2p": 34, "Sr 4d": 2, "B 2p": 1, "the rest": 10}, "other_spins_edge_below_the_valence_band_top_eV": 1.32, "other_spins_edge_above_the_conduction_band_bottom_eV": 1.1, "top_and_bottom_have_opposite_spins": false}, "ground_state": {"method": "r²SCAN+U", "program": "our DFT code", "energy_above_hull_meV_per_atom": 0, "magnetic_order": "ferromagnetic", "kind_of_order_is_decided_in_this_method": false}, "notes_on_the_results": {"notes": ["The remaining notes are on the crystal's structure and ground state.", "The magnetic order is undecided, since the lowest states are too close to rank with confidence.", "The gap depends on the order: in r²SCAN+U and on the same k-points, another state, with opposed spins and no net moment, has a gap that is 0.18 eV wider.", "The electrons with a U may settle in several states, and this is the lowest that a search found in this cell."]}, "run_times": {"this_property": ["Our DFT code, r²SCAN+U single point with density of states, 2 runs (28 atoms, 60 k-points, 630-point k-mesh for the density of states, spin-polarised): 71 to 74 s each on 16 vCPUs (AMD EPYC).", "Of these, the runs added for the analysis of the shells (methods run: r²SCAN+U) used 20 vCPU-minutes.", "Of these, the runs added for the analysis of the band edges (methods run: r²SCAN+U) used 19 vCPU-minutes.", "A calculation may also rest on runs that weren't added for it."]}}